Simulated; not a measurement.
{"material": "amorphous SiO₂/largely crystalline HfO₂ with an oxide layer of 75% Pr and 25% P", "family": "dipole layers between amorphous silica and largely crystalline hafnia", "design": {"dopant": "Pr", "codopant": "P", "share": 25}, "added_cations_1e14_per_cm2": {"P": 1.81, "Pr": 5.44}, "method": "Learned potentials made this structure. NEP89 quenched the two films, and PET-MAD relaxed them, and then, with every mass set to 25 u, melted the middle of the stack at 5000 K, held it at 3200 K for 4.5 ps, cooled it to 1400 K in 9 ps and then to 100 K, and relaxed it. r²SCAN in our DFT code at 500 eV (PAW, Γ point, dipole correction) then relaxed it for up to 12 steps, towards 0.12 eV/Å. Atoms tagged 0 stayed where the potentials put them, and those tagged 2 moved as one body. The undoped stacks' and crystalline oxides' values were calculated beforehand in our DFT code, with the same PAW files. A threshold shift is the vacuum step of a blank, which is the same stack with a layer of HfO₂, less this stack's. The learned potential is poor for open 4f shells, so it melted La in place of Pr, and only the DFT relaxation tells the two apart. There Pr is trivalent, with its 4f electrons held in the core, so their levels are left out of the gap. In trials with P alone, no chain of bonds joined the silica to the hafnia in 3 of 16 cells. The shift of such a cell is that of two separate faces with the oxide between them, and not of a bonded gate stack.", "check_against_measurements": "This method missed its check: for six elements, differences between mean shifts were 0.32 V off, where 0.25 was allowed and predicting no change gives 0.44. That supports a large change's direction, and not its size. The other quantities are unchecked. No measured shift was compared for P. No measured shift was compared for Pr.", "limits": "There is no silicon channel, gate metal or fixed charge, and the layer was put at the interface by hand. The potentials have no explicit long-range electrostatics. PET-MAD's energies favour large dipoles more than r²SCAN's do, so it probably exaggerates differences between layers. The slab's free faces can set its gap. The melt's height is fixed by an assumed volume for each oxide, which the added thickness mostly repeats.", "note": "This is one small glass. Its step scatters from glass to glass by 0.6 to 1.2 V, depending on the layer, so only the mean of many is a prediction. A state's shares are as our DFT code divides it among the atoms, and another division would give other shares.", "caution": "Some of these results are doubtful; see the notes after them.", "zero_of_the_shifts": "The blank only adds HfO₂ to HfO₂, which should shift nothing, yet its vacuum step lies 0.26 ± 0.05 V from that of the stack with no layer, for an unknown cause. So the zero of these shifts is unsure by about that much, and those from the blank were mostly more negative than the measured ones.", "threshold_shift_of_all_cells_V": {"mean": -0.484, "standard_error": 0.085, "cells": 127, "mean_from_the_stack_with_no_layer": -0.223}, "r2SCAN": {"vacuum_step_hafnia_less_silica_eV": -1.001, "slab_gap_eV": 4.381, "highest_filled_state_shares": {"O": 0.95, "Si": 0.0, "Hf": 0.03, "Pr": 0.02, "P": 0.0}, "lowest_empty_state_shares": {"O": 0.41, "Si": 0.0, "Hf": 0.57, "Pr": 0.03, "P": 0.0}, "threshold_shift_V": -0.659, "largest_force_left_eV_per_angstrom": 0.086, "dopants": {"P": {"effective_coordination_number": 3.93, "oxygen_bond_angstrom": 1.534, "share_of_its_oxygens_on_Si": 0.38, "share_of_its_oxygens_on_Hf": 0.25}, "Pr": {"effective_coordination_number": 5.35, "oxygen_bond_angstrom": 2.407, "share_of_its_oxygens_on_Si": 0.24, "share_of_its_oxygens_on_Hf": 0.57}}, "Si_O_Si_bridges": 44, "oxygens_on_one_Si": 8, "O_O_bonds": 0}, "structure_from_the_learned_potentials": {"cell_angstrom": [10.5, 10.5, 30.0], "elements": "O O O O O O Si O O O O Si O Si O O O O O O Si Si O O O Si O O Si Si O O Si O O O Si Si O O O Si O Si O Si O O O O O Si Si Si O O Si Si O Si O Si O Si O O O Si O O O Si O Hf Hf O O Hf O Hf Hf O O Hf O O Hf O O O O O Hf Hf Hf O O O O O O Hf O Hf O O O Hf O Hf O Hf Hf Hf O O Hf O O O O O O Hf O O O O O O O O Hf O O O Hf Hf O O Hf Hf O O O Pr O O O P O O Pr P O O O O Pr O O Pr O Pr Pr O", "tags": "0111001010010010101010111001010000101100101101000110011100100100110111011222112211222222211111112221222212221112211111212111122211211221212221111111111111111111111111", "positions_angstrom": [[5.513, 0.102, 5.771], [9.955, 0.475, 10.109], [1.175, 4.992, 10.731], [6.29, 7.216, 10.655], [1.048, 9.253, 6.535], [4.401, 6.578, 8.66], [4.305, 3.373, 9.915], [0.268, 1.223, 5.73], [5.376, 4.265, 13.524], [9.171, 1.807, 7.716], [7.974, 6.078, 5.602], [4.316, 5.08, 12.652], [6.774, 4.021, 6.58], [9.333, 6.546, 8.344], [5.973, 9.074, 12.534], [2.059, 8.61, 8.849], [8.319, 9.554, 11.556], [5.366, 3.629, 8.662], [9.666, 6.582, 9.931], [2.837, 3.448, 9.222], [5.135, 7.674, 9.596], [8.251, 4.642, 6.381], [4.285, 1.918, 10.676], [10.271, 6.577, 12.432], [1.414, 5.496, 15.697], [6.03, 10.327, 8.786], [4.247, 4.987, 6.618], [6.329, 0.175, 10.325], [10.263, 1.562, 8.869], [2.483, 8.797, 10.376], [8.074, 7.434, 7.789], [4.642, 2.486, 6.363], [9.298, 1.867, 6.096], [9.106, 3.44, 5.659], [8.609, 0.293, 14.67], [2.879, 0.58, 6.27], [6.849, 10.187, 11.76], [0.16, 7.871, 13.372], [4.71, 0.629, 8.245], [7.489, 8.835, 5.675], [3.423, 1.07, 13.072], [4.408, 0.924, 6.655], [1.56, 7.603, 11.008], [3.024, 1.263, 11.55], [7.22, 0.104, 7.732], [2.354, 6.198, 14.61], [5.75, 8.758, 8.548], [9.016, 5.047, 7.77], [2.831, 7.26, 6.714], [2.409, 10.334, 10.914], [0.148, 9.288, 12.464], [1.318, 0.357, 6.651], [1.547, 7.996, 7.441], [1.519, 3.49, 10.212], [1.665, 7.546, 13.973], [1.833, 2.408, 11.388], [7.268, 7.373, 6.356], [4.265, 6.544, 7.038], [7.047, 0.972, 12.794], [5.257, 3.793, 7.049], [1.049, 0.831, 8.188], [6.068, 7.418, 12.284], [5.643, 7.14, 6.395], [7.098, 10.354, 6.12], [4.32, 4.505, 11.109], [4.04, 8.411, 10.523], [0.276, 7.023, 7.724], [9.744, 10.33, 11.589], [4.667, 6.676, 12.584], [0.17, 2.997, 9.464], [8.124, 0.929, 5.458], [0.436, 6.415, 10.96], [2.168, 4.85, 20.827], [0.403, 1.998, 24.111], [0.404, 7.253, 24.109], [5.656, 3.151, 24.533], [9.192, 4.179, 16.956], [5.903, 2.351, 17.593], [9.157, 8.402, 24.534], [9.154, 9.838, 23.005], [0.38, 1.113, 20.361], [9.144, 10.15, 20.787], [2.148, 8.4, 24.535], [7.403, 7.254, 24.114], [7.403, 0.749, 22.525], [3.903, 0.748, 22.523], [2.154, 4.587, 23.012], [5.654, 8.402, 24.542], [9.154, 5.96, 24.483], [0.301, 7.656, 18.766], [5.527, 1.841, 19.712], [0.336, 10.207, 18.838], [5.714, 8.884, 19.216], [1.969, 8.902, 19.084], [7.457, 1.064, 20.327], [2.308, 2.013, 20.114], [7.407, 3.475, 22.718], [3.904, 6.0, 22.527], [0.407, 5.991, 22.53], [7.304, 7.5, 18.779], [0.405, 3.466, 22.72], [3.903, 7.251, 24.114], [5.651, 0.711, 24.479], [2.152, 9.836, 23.004], [7.343, 4.917, 18.891], [0.403, 8.715, 22.711], [2.156, 5.958, 24.484], [5.655, 4.591, 23.008], [9.124, 7.37, 20.592], [3.893, 0.838, 20.406], [9.023, 9.035, 17.064], [5.653, 9.839, 23.01], [9.157, 4.589, 23.012], [7.404, 6.176, 20.484], [2.367, 7.316, 20.206], [9.134, 4.87, 20.809], [3.949, 5.866, 20.427], [5.663, 10.078, 20.914], [2.152, 3.148, 24.541], [3.906, 2.366, 17.424], [3.904, 3.474, 22.723], [3.705, 6.75, 15.501], [6.08, 4.11, 16.559], [6.104, 5.797, 17.601], [7.371, 6.491, 16.157], [9.152, 0.708, 24.478], [3.904, 8.722, 22.725], [0.403, 0.742, 22.526], [5.674, 4.872, 20.971], [9.136, 2.194, 20.638], [7.402, 6.001, 22.53], [7.811, 2.119, 18.479], [9.066, 8.835, 19.111], [9.154, 3.15, 24.538], [5.652, 5.96, 24.482], [5.43, 7.348, 20.413], [7.404, 2.005, 24.107], [0.44, 6.226, 20.379], [7.403, 8.722, 22.723], [2.152, 0.706, 24.476], [3.902, 2.001, 24.108], [9.126, 3.682, 18.945], [2.073, 10.06, 20.84], [0.292, 5.057, 18.794], [0.178, 2.328, 18.642], [7.284, 4.756, 14.518], [5.951, 1.004, 16.26], [7.328, 10.065, 18.954], [2.568, 8.267, 17.169], [3.848, 8.057, 16.359], [8.389, 2.72, 14.078], [5.059, 7.781, 17.345], [10.0, 0.953, 16.746], [8.387, 1.322, 13.573], [7.155, 6.918, 13.343], [9.641, 7.864, 14.612], [4.27, 5.315, 18.516], [2.88, 5.16, 13.467], [2.206, 3.522, 18.222], [1.508, 1.306, 16.191], [3.886, 9.853, 18.951], [3.659, 1.052, 15.332], [4.244, 9.206, 15.481], [7.53, 8.669, 15.29], [10.027, 6.293, 16.741], [9.54, 1.181, 12.526]]}, "structure_after_r2SCAN": {"cell_angstrom": [10.5, 10.5, 30.0], "elements": "O O O O O O Si O O O O Si O Si O O O O O O Si Si O O O Si O O Si Si O O Si O O O Si Si O O O Si O Si O Si O O O O O Si Si Si O O Si Si O Si O Si O Si O O O Si O O O Si O Hf Hf O O Hf O Hf Hf O O Hf O O Hf O O O O O Hf Hf Hf O O O O O O Hf O Hf O O O Hf O Hf O Hf Hf Hf O O Hf O O O O O O Hf O O O O O O O O Hf O O O Hf Hf O O Hf Hf O O O Pr O O O P O O Pr P O O O O Pr O O Pr O Pr Pr O", "tags": "0111001010010010101010111001010000101100101101000110011100100100110111011222112211222222211111112221222212221112211111212111122211211221212221111111111111111111111111", "positions_angstrom": [[5.513, 0.102, 5.771], [9.922, 0.46, 10.06], [1.172, 4.997, 10.72], [6.297, 7.243, 10.633], [1.048, 9.253, 6.535], [4.401, 6.578, 8.66], [4.305, 3.396, 9.917], [0.268, 1.223, 5.73], [5.474, 4.338, 13.445], [9.171, 1.807, 7.716], [7.974, 6.078, 5.602], [4.362, 5.119, 12.637], [6.774, 4.021, 6.58], [9.333, 6.546, 8.344], [5.962, 9.139, 12.521], [2.059, 8.61, 8.849], [8.305, 9.598, 11.586], [5.366, 3.629, 8.662], [9.661, 6.585, 9.924], [2.837, 3.448, 9.222], [5.125, 7.683, 9.588], [8.251, 4.642, 6.381], [4.285, 1.938, 10.663], [10.248, 6.601, 12.397], [1.396, 5.557, 15.677], [6.03, 10.327, 8.786], [4.247, 4.987, 6.618], [6.334, 0.209, 10.304], [10.263, 1.562, 8.869], [2.481, 8.81, 10.374], [8.074, 7.434, 7.789], [4.642, 2.486, 6.363], [9.298, 1.867, 6.096], [9.106, 3.44, 5.659], [8.57, 0.452, 14.563], [2.879, 0.58, 6.27], [6.837, 10.251, 11.741], [0.136, 7.921, 13.292], [4.71, 0.629, 8.245], [7.489, 8.835, 5.675], [3.408, 1.108, 13.028], [4.408, 0.924, 6.655], [1.561, 7.608, 11.0], [3.017, 1.284, 11.514], [7.22, 0.104, 7.732], [2.337, 6.236, 14.564], [5.75, 8.758, 8.548], [9.016, 5.047, 7.77], [2.831, 7.26, 6.714], [2.409, 10.352, 10.885], [0.168, 9.338, 12.399], [1.318, 0.357, 6.651], [1.547, 7.996, 7.441], [1.514, 3.496, 10.197], [1.615, 7.564, 13.925], [1.814, 2.409, 11.363], [7.268, 7.373, 6.356], [4.265, 6.544, 7.038], [7.037, 1.09, 12.69], [5.257, 3.793, 7.049], [1.049, 0.831, 8.188], [6.061, 7.474, 12.247], [5.643, 7.14, 6.395], [7.098, 10.354, 6.12], [4.308, 4.546, 11.088], [4.038, 8.425, 10.517], [0.276, 7.023, 7.724], [9.734, 10.368, 11.553], [4.667, 6.731, 12.563], [0.164, 3.001, 9.451], [8.124, 0.929, 5.458], [0.439, 6.419, 10.94], [1.945, 5.244, 20.593], [0.204, 2.402, 23.816], [0.204, 7.657, 23.814], [5.457, 3.555, 24.238], [8.998, 4.546, 16.621], [5.754, 2.612, 17.312], [8.958, 8.806, 24.239], [8.955, 10.242, 22.71], [0.224, 1.501, 20.066], [8.96, 10.525, 20.509], [1.949, 8.804, 24.24], [7.204, 7.658, 23.819], [7.204, 1.153, 22.23], [3.703, 1.152, 22.228], [1.954, 4.991, 22.718], [5.455, 8.806, 24.247], [8.955, 6.364, 24.188], [0.136, 7.985, 18.516], [5.397, 2.194, 19.419], [0.16, 10.549, 18.564], [5.518, 9.234, 18.966], [1.808, 9.253, 18.83], [7.297, 1.413, 20.045], [2.109, 2.381, 19.733], [7.208, 3.879, 22.423], [3.704, 6.404, 22.232], [0.207, 6.395, 22.235], [7.128, 7.849, 18.569], [0.206, 3.87, 22.425], [3.704, 7.655, 23.819], [5.451, 1.115, 24.184], [1.953, 10.24, 22.709], [7.144, 5.224, 18.632], [0.204, 9.119, 22.416], [1.957, 6.362, 24.189], [5.456, 4.995, 22.713], [8.956, 7.713, 20.345], [3.696, 1.252, 20.083], [8.892, 9.289, 16.836], [5.454, 10.243, 22.715], [8.958, 4.993, 22.717], [7.206, 6.521, 20.203], [2.206, 7.677, 19.924], [8.946, 5.229, 20.514], [3.737, 6.173, 20.114], [5.451, 10.449, 20.622], [1.952, 3.552, 24.246], [3.782, 2.627, 17.174], [3.705, 3.878, 22.428], [3.654, 6.888, 15.415], [5.945, 4.391, 16.327], [5.898, 6.084, 17.345], [7.29, 6.774, 16.024], [8.953, 1.112, 24.183], [3.705, 9.126, 22.43], [0.204, 1.146, 22.231], [5.478, 5.225, 20.674], [8.945, 2.575, 20.344], [7.203, 6.405, 22.235], [7.706, 2.401, 18.122], [8.869, 9.15, 18.894], [8.955, 3.554, 24.243], [5.452, 6.364, 24.187], [5.204, 7.682, 20.119], [7.205, 2.409, 23.812], [0.285, 6.542, 20.099], [7.203, 9.126, 22.428], [1.953, 1.11, 24.181], [3.703, 2.405, 23.814], [8.932, 4.047, 18.658], [1.898, 10.447, 20.545], [0.116, 5.357, 18.511], [-0.068, 2.656, 18.338], [7.38, 4.924, 14.505], [5.79, 1.202, 16.03], [7.151, 10.394, 18.686], [2.418, 8.527, 16.915], [3.71, 8.282, 16.133], [8.398, 2.867, 13.929], [4.942, 8.136, 17.1], [9.746, 1.21, 16.598], [8.374, 1.465, 13.448], [7.184, 7.018, 13.276], [9.594, 7.993, 14.5], [4.066, 5.666, 18.205], [2.919, 5.185, 13.468], [1.842, 3.734, 17.484], [1.32, 1.836, 16.036], [3.694, 10.232, 18.636], [3.488, 1.166, 15.267], [4.043, 9.358, 15.147], [7.414, 8.851, 15.068], [9.938, 6.686, 16.56], [9.538, 1.259, 12.428]]}, "notes_on_the_results": {"known_limit": "Where our DFT code holds a lanthanide's 4f shell in the core, it uses pslibrary's PAW files with an added f projector. That projector was set by agreement with VASP, so a repeat in VASP isn't wholly independent. "}, "run_times": ["melt and quench of 2 cells with the learned potential PET-MAD, 64 runs (166 atoms): 2,110 to 5,185 s each on 4 vCPUs (AMD EPYC, Intel Xeon).", "r²SCAN relaxation in our DFT code, 127 runs (166 atoms): 153 to 1,042 s each on 16 vCPUs (AMD EPYC, Intel Xeon).", "HSE06 single point in our DFT code, 4 runs (166 atoms): 473 to 722 s each on 16 vCPUs (AMD EPYC)."]}